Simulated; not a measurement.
{"formula": "PbInBrF2", "space_group": "P2_1/m", "property": "band gap", "method": {"name": "HSE06, without phonons or spin–orbit coupling, but for the values that name the coupling", "program": "dft", "known_error": "In our tests on ten halides of Tl or Pb, HSE06 without spin–orbit coupling missed the measured gap by 0.3 eV on average, either way."}, "notes": ["HSE06's band edges were sought on its k-mesh, at points where the ground state's bands lie at or near their edges, and where its own levels pointed to a narrower gap. So a place that symmetry doesn't fix is usually taken from those bands, and is only rough.", "The change that spin–orbit coupling makes to the gap is from HSE06 made self-consistent with it.", "In our tests on five halides of Tl or Pb, HSE06's gap with the coupling was 0.4 to 1.0 eV narrower than the measured one.", "Coordinates of k are in the reciprocal axes of the conventional cell."], "structure": {"cell": {"a": 7.187, "b": 4.093, "c": 8.608, "beta": 106.62}, "sites": [["Pb", "2e", 0.1922, 0.25, 0.4212], ["In", "2e", 0.2094, 0.25, 0.9358], ["Br", "2e", 0.582, 0.25, 0.3247], ["F", "2e", 0.0114, 0.25, 0.1283], ["F", "2e", 1.0078, 0.25, 0.6254]], "relaxed_in": "r²SCAN+rVV10", "starting_structure": "a calculated one from the Alexandria database"}, "values": {"band_gap_eV": 3.21, "gap_type": "indirect", "valence_top_at": "near k = (0.01, 0.31, −0.5)", "conduction_bottom_at": "near k = (0.5, 0.45, 0)", "least_direct_gap_eV": 3.34, "least_direct_gap_at": "near k = (0.5, 0.45, 0)", "band_gap_with_spin_orbit_eV": 2.96, "least_direct_gap_with_spin_orbit_eV": 3.09}, "ground_state": {"method": "r²SCAN+rVV10", "program": "dft", "energy_above_hull_meV_per_atom": 96, "band_gap_eV": 2.67, "band_gap_with_spin_orbit_eV": 2.43, "magnetic_order": "none"}, "run_times": {"this_property": ["HSE06 single point with band energies, 2 runs (10 atoms): 16 s (18 k-points, bands at 3 k-points) and 27 s (50 k-points, bands at 9 k-points) on 16 vCPUs (Intel Xeon).", "HSE06+SOC single point with band energies (10 atoms, 18 k-points, bands at 3 k-points): 69 s on 16 vCPUs (Intel Xeon).", "Together these used 30 vCPU-minutes."]}}